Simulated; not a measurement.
{"formula": "FrAuBr2Cl", "space_group": "I4/mmm", "property": "Mössbauer parameters", "of": {"nucleus": "197Au"}, "method": {"name": "r²SCAN+rVV10", "program": "dft", "known_error": "Those of linear gold(I) were 11 to 38% too small, and those of square-planar gold(III) up to 1.9 mm/s off, most of all where the measured one is near zero."}, "notes": ["Spin–orbit coupling is left out, which can move the gradients at and beside Au. In our tests it moved some heavy elements' by next to nothing, and Bi's in Bi₂Se₃ by over half.", "The remaining notes are on the crystal's structure and ground state.", "Nearly all the compounds of Fr from which the hull is built are copies of like elements' compounds, so a missing competing phase is likelier than usual."], "caution": "The crystal's structure or ground state is in some doubt; see the notes after the results.", "structure": {"cell": {"a": 7.685, "c": 11.01}, "sites": [["Fr", "4d", 0, 0.5, 0.25], ["Au", "2a", 0, 0, 0], ["Au", "2b", 0, 0, 0.5], ["Br", "8h", 0.2289, 0.2289, 0], ["Cl", "4e", 0, 0, 0.2895]], "relaxed_in": "r²SCAN+rVV10", "starting_structure": "a guess, made by putting other elements into another crystal's structure, with its cell estimated from like compounds, by learned potentials and a fit to DFT's volumes"}, "values": {"sites": {"Au1": {"isomer_shift_mm_per_s": null, "quadrupole_splitting_mm_per_s": 0.48, "Vzz_1e21_V_per_m2": 4.48, "asymmetry": 0, "Vzz_axis": "along c"}, "Au2": {"isomer_shift_mm_per_s": null, "quadrupole_splitting_mm_per_s": -3.44, "Vzz_1e21_V_per_m2": -32.5, "asymmetry": 0, "Vzz_axis": "along c (towards a neighbouring Cl)"}}}, "ground_state": {"method": "r²SCAN+rVV10", "program": "dft", "energy_above_hull_meV_per_atom": 0, "magnetic_order": "none"}, "notes_on_the_results": {"notes": ["The parameters are for atoms at rest. Velocities are for the γ ray of 77.3 keV. The splitting has the sign of eQVzz, for the ground level's tabulated quadrupole moment Q of +547 mb (Stone, IAEA, INDC(NDS)-0833, 2021). A site's number counts its element's sites in the structure's order.", "At Au1 the isomer shift comes out as −0.01 mm/s.", "At Au2 the isomer shift comes out as −0.35 mm/s.", "By Löwdin's projections in the DFT code, Au1's d orbitals hold 9.44 electrons, and dxy + dx²−y² − (dxz + dyz)/2 − dz² is −0.42, with z along the axis of Vzz; Au2's d orbitals hold 9.57 electrons, and dxy + dx²−y² − (dxz + dyz)/2 − dz² is +0.25, with z along the axis of Vzz. These counts move charge from anions to cations, so they compare only between sites with like neighbours, and to about 0.03 electron. A positive imbalance makes Vzz more positive, but uneven p orbitals, which aren't counted, often outweigh it.", "The isomer shift is against a source in Pt, from the density at the nucleus by a straight line that is fitted to the measured shifts of 12 sites. It misses those by nearly a fifth of their range, so the shift isn't given as a value.", "The remaining notes are on the crystal's structure and ground state.", "In our tests on compounds of Rh, Ir, Pd, Pt or Au with oxygen or a halogen, so narrow a gap in r²SCAN+rVV10 was typically 45 to 65% narrower than HSE06's, which may itself be too wide."]}, "run_times": {"this_property": ["r²SCAN+rVV10 single point with electric field gradients (10 atoms, 5×5×5 k-mesh): 9 s on 4 vCPUs (Intel Xeon).", "r²SCAN+rVV10 single point (10 atoms, 5×5×5 k-mesh): 16 s on 4 vCPUs (AMD EPYC).", "Together these used 1.7 vCPU-minutes."]}}